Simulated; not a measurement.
{"material": "amorphous Hf₉₀Zr₁₀ oxide", "family": "amorphous high-κ oxides", "design": {"base": "Hf", "second": "Zr", "second_percent": 10, "third": null, "third_percent": 0, "fourth": null, "fourth_percent": 0, "nitrogen": 0}, "nominal_atomic_percent": {"Hf": 30.0, "O": 66.67, "Zr": 3.33}, "method": "One cell of this glass, which learned potentials quenched from the melt and DFT then relaxed. One cell's values scatter about the glass's. Springs kept the hot anions from pairing. So fast a quench leaves more disorder than a real glass has, and the composition may really crystallise or unmix. VASP then calculated the cells in r²SCAN+rVV10 at one k-point, without spin. A learned potential proposes how the ions follow a strain or a field, and directions in which it slides are pinned. That can leave one cell's modulus a fifth too high. The moduli are Voigt's averages, an upper bound. Neighbours are counted within 1.32 times the cation's usual distance to its three nearest anions, and their means are over the cations. The mean bond length averages each kind of bond's median. The formation energy is from the elements' crystals and molecules, with no correction. The electrons' responses are plain r²SCAN's. The spectrum is of independent electrons on a finer mesh, with the empty bands raised by HSE06's shift. Tauc's line is fitted where α is 30,000 to 200,000 per cm, and no gap is given where it ends well below the cells' lowest transitions. The index is at 633 nm, from ε∞ in a finite field, with that spectrum's dispersion.", "check_against_measurements": {"summary": "Against measurements on dense films and bulk glasses of oxides and oxynitrides, this method's mean error, and its root-mean-square error in a change, were: density 1% low and 5% (45 cases); Young's modulus 18% low and 21% (29 cases); index 1% high and 3% (34 cases); dielectric constant κ 3% low and 37% (76 cases); Tauc gap 13% low and 23% (31 cases, and 1 with no value). Over amorphous materials of all sorts, they were 1% high and 2% for 50 bond lengths, and 1% high and 13% for 53 coordination numbers. No formation energy or thermal conductivity was compared.", "properties": {"density": {"bar": "met", "least_change_taken_as_resolved": "12%"}, "Young's modulus": {"bar": "missed, with an error in a change of 21% (23% among films), against a bar of 11% and 64% for predicting no change", "least_change_taken_as_resolved": "26%"}, "refractive index": {"bar": "missed, with an error in a change of 4.1% among films, against a bar of 3.5% and 19% for predicting no change", "least_change_taken_as_resolved": "7%"}, "dielectric constant κ": {"bar": "missed, with an error in a change of 37% (45% among films), against a bar of 15% and 90% for predicting no change", "least_change_taken_as_resolved": "57%"}, "Tauc gap": {"bar": "missed, with an error in a change of 23%, against a bar of 9% and 39% for predicting no change", "least_change_taken_as_resolved": "26%"}, "mean bond length": {"bar": "missed, with an error in a change of 2.7% among films, against a bar of 2% and 22% for predicting no change", "least_change_taken_as_resolved": "4%"}, "mean coordination number": {"bar": "missed, with an error in a change of 13% (15% among films), against a bar of 10% and 69% for predicting no change", "least_change_taken_as_resolved": "17%"}}}, "atoms_in_the_cell": {"Hf": 30, "O": 66, "Zr": 3}, "density_g_per_cm3": 9.3, "youngs_modulus_gpa": 163.994, "mean_coordination": 6.576, "mean_bond_length_angstrom": 2.115, "formation_energy_ev_per_atom": -3.734, "static_dielectric_constant": 20.37, "refractive_index": 2.119, "tauc_gap_ev": 5.285, "bulk_modulus_gpa": 139.159, "shear_modulus_gpa": 62.901, "electronic_dielectric_constant": 4.358, "hse06_gap_between_levels_at_gamma_ev": 5.138, "failures": [], "structure_from_the_learned_potential": {"cubic_cell_side_angstrom": 10.638, "positions_angstrom": {"Hf": [[2.411, 8.403, 5.28], [0.372, 7.311, 2.976], [3.447, 3.287, 5.083], [6.392, 1.578, 6.222], [8.92, 9.03, 4.964], [10.207, 2.203, 0.355], [2.274, 0.61, 10.253], [1.619, 0.227, 3.263], [10.513, 9.085, 0.48], [3.301, 0.533, 7.137], [7.149, 10.581, 1.755], [9.168, 1.504, 3.446], [6.78, 3.907, 2.779], [6.108, 8.869, 6.594], [5.691, 6.24, 5.174], [0.904, 9.02, 8.124], [4.363, 1.678, 2.356], [3.027, 4.031, 10.26], [8.672, 0.086, 8.079], [8.429, 7.392, 8.757], [3.638, 6.181, 7.795], [6.119, 5.194, 10.086], [5.498, 1.586, 9.463], [8.488, 3.444, 8.54], [3.421, 5.473, 2.501], [10.578, 6.3, 6.465], [4.686, 8.592, 3.036], [0.443, 1.235, 6.199], [0.38, 5.813, 10.507], [8.704, 3.849, 5.433]], "O": [[6.631, 7.237, 10.287], [7.67, 10.301, 6.174], [6.406, 8.558, 1.897], [7.099, 4.933, 4.569], [5.074, 6.477, 3.227], [7.744, 2.113, 4.765], [8.715, 1.296, 1.492], [4.131, 2.305, 0.253], [10.441, 2.777, 4.862], [6.742, 3.264, 9.8], [4.389, 5.184, 0.691], [0.384, 9.331, 2.458], [7.757, 5.462, 8.82], [5.025, 10.488, 6.292], [9.28, 7.034, 0.0], [4.414, 8.042, 5.143], [9.871, 4.089, 10.144], [0.371, 0.385, 0.336], [4.506, 4.682, 8.851], [8.793, 3.602, 3.096], [10.176, 9.97, 6.769], [3.942, 0.052, 9.147], [5.073, 2.205, 4.886], [2.829, 0.467, 1.53], [6.024, 10.602, 0.014], [2.888, 9.375, 3.512], [2.281, 6.908, 3.529], [7.095, 5.26, 1.361], [1.403, 0.516, 8.104], [0.304, 8.058, 5.033], [4.191, 5.048, 5.899], [9.398, 1.876, 7.115], [5.601, 6.889, 7.102], [8.126, 10.339, 3.549], [10.288, 5.609, 2.0], [8.543, 9.241, 0.973], [2.717, 9.015, 7.204], [8.956, 7.678, 3.278], [1.87, 4.705, 1.193], [2.218, 4.378, 3.859], [6.381, 2.089, 2.063], [0.015, 7.016, 8.531], [2.265, 2.303, 6.38], [2.023, 5.425, 9.203], [4.102, 7.599, 9.066], [6.917, 1.05, 8.172], [4.597, 3.828, 3.0], [10.207, 5.394, 4.68], [6.962, 8.047, 4.985], [4.643, 2.046, 7.657], [3.949, 8.18, 1.228], [2.822, 1.831, 3.66], [9.656, 9.298, 9.172], [7.176, 8.967, 8.343], [0.982, 7.41, 0.967], [1.972, 6.638, 6.566], [9.037, 1.621, 9.496], [5.273, 10.571, 2.849], [8.916, 7.477, 6.684], [1.646, 9.239, 9.899], [9.673, 4.589, 7.13], [1.566, 2.522, 10.147], [2.027, 10.556, 5.43], [10.447, 0.282, 4.431], [0.339, 2.184, 2.357], [7.257, 3.419, 6.882]], "Zr": [[7.921, 7.282, 1.563], [5.102, 8.652, 10.374], [0.344, 4.099, 3.167]]}}, "structure_relaxed_by_dft": {"cubic_cell_side_angstrom": 10.607, "positions_angstrom": {"Hf": [[2.402, 8.391, 5.267], [0.367, 7.258, 2.987], [3.435, 3.287, 5.069], [6.374, 1.58, 6.187], [8.906, 9.02, 4.941], [10.172, 2.187, 0.341], [2.268, 0.601, 10.226], [1.603, 0.238, 3.244], [10.485, 9.048, 0.493], [3.283, 0.536, 7.114], [7.117, 10.552, 1.741], [9.136, 1.49, 3.424], [6.773, 3.886, 2.771], [6.089, 8.845, 6.565], [5.693, 6.215, 5.175], [0.905, 8.98, 8.11], [4.353, 1.684, 2.371], [3.018, 4.015, 10.235], [8.633, 0.064, 8.056], [8.383, 7.375, 8.745], [3.626, 6.149, 7.775], [6.108, 5.181, 10.045], [5.475, 1.593, 9.426], [8.449, 3.417, 8.499], [3.427, 5.483, 2.485], [10.536, 6.291, 6.445], [4.673, 8.573, 3.053], [0.435, 1.238, 6.192], [0.365, 5.781, 10.462], [8.694, 3.838, 5.407]], "O": [[6.621, 7.219, 10.242], [7.643, 10.278, 6.143], [6.358, 8.535, 1.861], [7.098, 4.922, 4.548], [5.073, 6.462, 3.236], [7.711, 2.124, 4.726], [8.685, 1.285, 1.468], [4.121, 2.303, 0.258], [10.419, 2.762, 4.833], [6.73, 3.251, 9.78], [4.384, 5.171, 0.688], [0.396, 9.287, 2.474], [7.746, 5.437, 8.787], [5.011, 10.467, 6.279], [9.246, 7.004, 0.006], [4.406, 8.017, 5.156], [9.836, 4.067, 10.105], [0.379, 0.372, 0.35], [4.5, 4.651, 8.827], [8.785, 3.584, 3.063], [10.148, 9.948, 6.762], [3.932, 0.055, 9.115], [5.048, 2.181, 4.837], [2.827, 0.469, 1.536], [6.008, 10.577, 10.604], [2.895, 9.375, 3.522], [2.294, 6.919, 3.526], [7.076, 5.234, 1.348], [1.393, 0.508, 8.094], [0.302, 8.036, 5.033], [4.177, 5.042, 5.899], [9.341, 1.89, 7.066], [5.611, 6.876, 7.1], [8.088, 10.306, 3.527], [10.26, 5.57, 1.99], [8.515, 9.199, 0.981], [2.718, 9.007, 7.19], [8.934, 7.657, 3.268], [1.869, 4.676, 1.201], [2.226, 4.396, 3.858], [6.372, 2.072, 2.052], [10.605, 6.976, 8.513], [2.249, 2.309, 6.365], [2.015, 5.396, 9.159], [4.097, 7.557, 9.055], [6.908, 1.091, 8.14], [4.595, 3.827, 2.995], [10.204, 5.391, 4.645], [6.93, 8.024, 4.946], [4.617, 2.057, 7.622], [3.919, 8.125, 1.252], [2.793, 1.852, 3.651], [9.632, 9.26, 9.156], [7.152, 8.977, 8.326], [0.967, 7.369, 0.971], [1.953, 6.647, 6.573], [9.042, 1.586, 9.445], [5.256, 10.539, 2.845], [8.876, 7.476, 6.669], [1.658, 9.195, 9.88], [9.642, 4.578, 7.1], [1.56, 2.511, 10.115], [2.009, 10.541, 5.42], [10.389, 0.261, 4.434], [0.35, 2.138, 2.351], [7.22, 3.423, 6.842]], "Zr": [[7.879, 7.252, 1.56], [5.068, 8.633, 10.365], [0.369, 4.062, 3.141]]}}, "run_times": ["melt and quench on the learned potential PET-MAD-S 1.6 (with VASP's single points, to correct its pressure), 6 runs (99 to 102 atoms): 5,102 to 7,380 s each on 4 vCPUs (AMD EPYC).", "r²SCAN+rVV10 relaxation in VASP, 6 runs (99 to 102 atoms): 440 to 581 s each on 16 vCPUs (AMD EPYC).", "r²SCAN response to a field in VASP, 4 runs (99 to 102 atoms): 1,794 to 3,286 s each on 16 vCPUs (AMD EPYC).", "r²SCAN+rVV10 force constants in VASP, 4 runs (99 to 102 atoms): 627 to 1,056 s each on 16 vCPUs (AMD EPYC).", "r²SCAN+rVV10 elastic constants in VASP, 6 runs (99 to 102 atoms): 819 to 1,958 s each on 16 vCPUs (AMD EPYC, Intel Xeon).", "HSE06 levels in VASP, 4 runs (99 to 102 atoms): 276 to 359 s each on 16 vCPUs (AMD EPYC).", "r²SCAN optical spectrum in VASP, 4 runs (99 to 102 atoms): 542 to 834 s each on 16 vCPUs (AMD EPYC, Intel Xeon)."]}